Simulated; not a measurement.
{"formula": "Li2Cu2IrO6", "space_group": "C2/m", "property": "magnetocrystalline anisotropy and orbital moments", "method": {"name": "r²SCAN with spin–orbit coupling, in the projected form, by second variation, without the spins' canting", "program": "dft", "known_error": "Our tests hardly cover such a crystal, and so don't give its error. r²SCAN has no unique form for spins that can tilt. On 60 random magnets with small cells, in the DFT code but with older PAW data and coarser k-meshes, the spin–orbit part in its multicollinear form, which we trust less, differed from the projected form's by a median of 21%, and had the other sign for 6."}, "notes": ["With so heavy an element, second variation can be a third off a self-consistent result.", "With 4d and 5d ions we have set three insulators against measurements, whose sizes are uncertain by a factor of two or three. For SrRu₂O₆ and NaOsO₃ r²SCAN gave the measured easy axis, but a smaller size, by up to about five times, or fifteen with canting left out. For (NH₄)₂ReF₆, with rubidium standing in for its ammonium, it gave about twice the size that a powder's susceptibility suggests, and the other sign.", "The anisotropy is for 0 K, and includes the dipolar energy. We haven't tested the orbital moments against measurements.", "An element's sites are numbered as they come in the structure.", "The remaining notes are on the crystal's structure and ground state.", "With spin–orbit coupling a gap in r²SCAN+U is usually too narrow, so it needn't be nearer the real one than the gap without.", "The magnetic orders were compared without spin–orbit coupling, which is strong on Ir, and can change which is lowest.", "r²SCAN+U can choose the wrong magnetic order, or give one to a crystal that really has none.", "Where Cu is beyond divalent, the gap and the moments can be false: r²SCAN with a U gave both to LaCuO₃, whose films are paramagnetic metals (Wang et al., arXiv:2504.07369, 2025)."], "caution": "Some of these results are doubtful; see the notes after them.", "values": {"anisotropy_constant_MJ_per_m3": 4.09, "anisotropy_energy_meV_per_magnetic_atom": 0.97, "easy_axis": "[0.62 0 1]", "hard_axis": "b", "direction_is_clear_of_the_known_error": null, "orbital_moments_μB": {"spins along [0.62 0 1]": {"Cu": 0.043, "Ir": 0.007, "O1": -0.013, "O2": 0.006}, "spins along [1 0 −0.31]": {"Cu": 0.067, "Ir": 0.019, "O1": -0.004, "O2": 0.017}}}, "structure": {"cell": {"a": 5.607, "b": 8.53, "c": 5.304, "beta": 116.37}, "sites": [["Li", "4g", 0, 0.1816, 0], ["Cu", "4h", 0, 0.3382, 0.5], ["Ir", "2c", 0, 0, 0.5], ["O", "4i", 0.2298, 0, 0.3055], ["O", "8j", 0.2085, 0.1665, 0.7404]], "relaxed_in": "r²SCAN+U (U = 3 eV on Cu)", "starting_structure": "a calculated one, made by putting other elements into a structure from the Materials Project or the Crystallography Open Database and relaxing it with the learned potential PET-OMat"}, "ground_state": {"method": "r²SCAN+U", "program": "dft", "energy_above_hull_meV_per_atom": 45, "magnetic_order": "antiferromagnetic"}, "notes_on_the_results": {"notes": ["In the calculated order, spins are parallel out to 2.88 Å, and opposed in all of the Cu–Ir pairs at 3.12 Å and in all of the Cu–Cu pairs at 3.18 Å. The real crystal's pattern can be another.", "These values may be far off, even in sign, since it is an insulator whose Cu has 5 of one spin's d orbitals, and 4 of the other's, over 80% full.", "Spin–orbit coupling is added to the collinear state by second variation. In r²SCAN the spin moments within atomic spheres are Cu ±0.62, Ir ±1.01, O1 ±0.08, O2 ±0.29 μB. This calculation leaves out the U, so its moments and gap differ from the ground state's. The magnetic atoms are taken to be those of Cu and Ir. Without spin–orbit coupling, and on a rough k-mesh, the gap is about 0.6 eV.", "The easiest direction comes out as [0.62 0 1]. Spins along [1 0 −0.31] cost 0.97 meV per magnetic atom more, and along b, the hardest, 2.16. The barrier between the first two is K = 4.09 MJ/m³, to within about 0.02 from the k-points and their smearing.", "In meV per magnetic atom, the energy along [1 0 −0.31] less that along [0.62 0 1] is made of +0.95 from spin–orbit coupling in second variation and +0.02 from the dipolar fields between the atoms (without a sample's shape). Half the change in each element's spin–orbit energy is Li +0.00, Cu +0.01, Ir +0.91, O −0.06. That splits what two elements cause together equally between them, and would add up to the first part if second order were exact.", "Orbital moments are means over a site's atoms, projected on orthogonalised (Löwdin) atomic orbitals, in second variation, and positive where parallel to the atom's spin.", "The dipolar part is summed over the spin density of the run without spin–orbit coupling. It leaves out each atom's field on itself, taking an atom to be all the points that lie nearest to it.", "In its projected form, r²SCAN sees the spin density only along the direction that is being tested, so a tilt of the spins away from that direction has no exchange field. Symmetry lets the spins cant when they lie along some of these directions. The projected form leaves out the energy of that canting, which can exceed the whole anisotropy, and reverse its sign. Second variation in the multicollinear form, which includes canting but can also give an ion a false anisotropy, above all one of spin ½, would make the whole energy along [1 0 −0.31] less that along [0.62 0 1] +1.32 meV per magnetic atom, in place of +0.97.", "The finest k-mesh has 600 points, with a smearing of 0.05 eV. The directions are compared by their free energies at that smearing. The PAW data and the cutoff, of 627 eV, are the defaults of the DFT code.", "The remaining notes are on the crystal's structure and ground state.", "The crystal has moments on Ir, which has no U, and in our tests on such compounds the gap in r²SCAN+U was typically a third of HSE06's."]}, "run_times": {"this_property": ["r²SCAN single point (22 atoms, 75 k-points, spin-polarised): 63 s on 4 vCPUs (Intel Xeon).", "NumPy and SciPy, dipolar sum over the spin density: 25 s on 4 vCPUs (Intel Xeon).", "r²SCAN single point with force-theorem magnetic anisotropy, continued from the converged state, 2 runs (22 atoms, 75 k-points, 600-point k-mesh for the non-self-consistent bands, spin-polarised): 8.6 to 11 min each on 4 vCPUs (Intel Xeon).", "Together these used 84 vCPU-minutes."]}}